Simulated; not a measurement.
{"property": "binding energies and charge levels of a defect pair", "host": "monoclinic HfO₂", "formula": "HfO2", "space_group": "P2_1/c", "defect": "Si on a site of Hf next to an interstitial F", "symbol": "Si_Hf–F_i", "method": "The defects' values and the gaps are calculated by DFT, and not measured. The main ones are the hybrid HSE06's, with PBE0's and r²SCAN's beside them where those were obtained. The program is the DFT code, a plane-wave PAW code, at 420 eV, with one mean-value k-point in each supercell. In every functional the cell is held at r²SCAN's lattice, and the host's sites and the distances between them are r²SCAN's. At each charge r²SCAN relaxed many starts in the small cell (sites, bonds made or broken, spins and random moves), and the best of those in the main cell. HSE06 then relaxed the best few at the charges that might be stable, with further starts where a carrier might settle on one atom. PBE0, whose gap is wider, relaxed HSE06's lowest states again. Charged cells have Kumagai and Oba's correction (Phys. Rev. B 89, 195205), by our own code, with the static permittivity. Band edges are the perfect crystal's in the same functional, a hybrid's from a coarse mesh plus r²SCAN's change to a fine one, and they aren't shifted to the measured gap. As a check of the size, r²SCAN's lowest structures were relaxed again in the large cell. There is no spin–orbit coupling, dispersion term or vibrational energy. Each run's spin is collinear and fixed. Open shells with no net spin were tried only on dangling bonds in a covalent crystal, or where some moments had turned over by themselves. Holes on separate anions were mostly tried only with parallel spins, so their net spin is undecided.", "known_error": "Against 60 measured levels of pairs, most of them in Si and none a deep one in an oxide, this method's HSE06 missed by 0.09 eV on average and by at most 0.42, so close levels or spins may be in the wrong order, and 14 of the 60 came out metastable or at or beyond a band's edge. Against 18 measured binding energies HSE06 missed by 0.21 eV on average and by at most 0.74, nearly always binding too strongly. Other functionals' values weren't checked against measurements. Levels in wide-gap oxides and nitrides are probably less sure, since they move with the share of exact exchange. The large cell moved about 95% of r²SCAN's levels and bindings by 0.09 eV or less, though it tends to move a layered host's further. Searching 61 defects again, with three times the random moves, found a lower state in HSE06 for 5 of them, by 0.2 to 0.5 eV, and at 7 of 183 stable charges.", "definitions": "The two parts are nearest neighbours of their kinds of site, and an interstitial lies beside its partner or on an atom beside it. A binding energy is the separate parts' energy less the pair's, so it's positive where they attract. At a fixed charge the parts share it in the cheapest way that their counted states allow, which may leave a hole (h⁺) or an electron (e⁻) to the crystal. At a given Fermi level each has its own stable charge, and electrons come and go at that level. A neutral defect is the lowest of its neutral state and its charged ones with their carriers given to the crystal, at the band's edge or self-trapped. Each charge has the lowest sites, shape and spin that were found for it, so a level may join states on unlike sites. Levels are thermodynamic. Stable charges, structures and unlabelled values are HSE06's. A level at or just beyond an edge is of a localised state, and may lie inside the real gap, above all where HSE06's is too narrow. Another functional's values are for the same charges, from its own valence band, and may lie outside its own gap. They're left out where no such state was obtained in it, or its lowest isn't counted. A state isn't counted if a carrier has over 30% of its weight spread on the far half of the atoms, so shallow, hydrogen-like levels are missing, and such a donor or acceptor shows as charged across the gap. Nor is one in which the host breaks down at an extreme charge, by joining its anions with more holes than the parts bring or by further atoms leaving their sites, though most that have a milder charge's shape do count, as do most pairs with v_O at +2. Such states weren't searched in full. A state's energy is its cell's less the perfect cell's, with its electrons exchanged at the valence band's top and no reservoir for its atoms. Its nearest atoms are in Å from its middle. An atom's moment is the spin in its share of the cell, which can be a neighbour's dangling bond's. A small v is a vacancy.", "notes_with_values_in_HSE06_unless_they_name_another_method": ["Some of these results are doubtful; see the notes after them."], "band_gap_eV": {"HSE06": 5.69, "PBE0": 6.45, "r2SCAN": 4.59}, "binding_energies": {"at_fixed_charge": [{"reaction": "Si_Hf(+1) + F_i(+1) → Si_Hf–F_i(+2)", "doubt": "Undecided, since in HSE06 it would move by +1.4 eV with the rearranged states that aren't counted.", "binding_eV": {"HSE06": 0.32, "PBE0": 0.32, "r2SCAN": 0.27, "r2SCAN_in_the_large_cell": 0.26}}, {"reaction": "Si_Hf(0) + F_i(0) → Si_Hf–F_i(0)", "binding_eV": {"HSE06": 0.9, "PBE0": 0.9, "r2SCAN": 0.91, "r2SCAN_in_the_large_cell": 0.9}}, {"reaction": "Si_Hf(0) + F_i(-1) → Si_Hf–F_i(-1)", "binding_eV": {"HSE06": 0.84, "PBE0": 0.82, "r2SCAN": 0.71, "r2SCAN_in_the_large_cell": 0.68}}, {"reaction": "Si_Hf(-2) + F_i(-1) → Si_Hf–F_i(-3)", "binding_eV": {"HSE06": 0.07, "PBE0": 0.07, "r2SCAN": 0.05, "r2SCAN_in_the_large_cell": 0.03}}], "by_fermi_level_in_HSE06": [{"fermi_level": "the host's own trapped hole's", "reaction": "Si_Hf(+1) + F_i(+1) → Si_Hf–F_i(+2)", "doubt": "Undecided, since in HSE06 it would move by +1.4 eV with the rearranged states that aren't counted.", "binding_eV": {"HSE06": 0.32}}, {"fermi_level": "mid-gap", "reaction": "Si_Hf(0) + F_i(-1) → Si_Hf–F_i(-1)", "binding_eV": {"HSE06": 0.84}}, {"fermi_level": "the conduction band's bottom", "reaction": "Si_Hf(-2) + F_i(-1) → Si_Hf–F_i(-3)", "binding_eV": {"HSE06": 0.07}}], "between_neutral_defects_in_HSE06": {"binding_eV": {"HSE06": 0.9}, "with_their_carriers_in_the_crystal": []}}, "stable_charges_in_HSE06": [2, 0, -1, -3], "charge_transition_levels": [{"transition": "(+2/0)", "above_valence_band_eV": {"HSE06": 0.32, "PBE0": 0.7, "r2SCAN": -0.3, "r2SCAN_in_the_large_cell": -0.3}, "below_conduction_band_in_HSE06_eV": 5.37}, {"transition": "(0/-1)", "above_valence_band_eV": {"HSE06": 1.33, "PBE0": 1.74, "r2SCAN": 0.81, "r2SCAN_in_the_large_cell": 0.84}, "below_conduction_band_in_HSE06_eV": 4.36}, {"transition": "(-1/-3)", "above_valence_band_eV": {"HSE06": 5.24, "PBE0": 5.62, "r2SCAN": 4.44, "r2SCAN_in_the_large_cell": 4.45}, "below_conduction_band_in_HSE06_eV": 0.45}], "levels_of_metastable_charges_between": [{"transition": "(+2/+1)", "above_valence_band_eV": {"HSE06": 0.49, "r2SCAN": 0.08}, "below_conduction_band_in_HSE06_eV": 5.2}, {"transition": "(+1/0)", "above_valence_band_eV": {"HSE06": 0.15, "r2SCAN": -0.67}, "below_conduction_band_in_HSE06_eV": 5.53}, {"transition": "(-1/-2)", "above_valence_band_eV": {"HSE06": 5.41, "r2SCAN": 4.48}, "below_conduction_band_in_HSE06_eV": 0.28}, {"transition": "(-2/-3)", "above_valence_band_eV": {"HSE06": 5.06, "r2SCAN": 4.4}, "below_conduction_band_in_HSE06_eV": 0.63}], "parts_alone": {"Si_Hf": {"stable_charges_in_HSE06": [1, 0, -1, -2], "charge_transition_levels": [{"transition": "(+1/0)", "above_valence_band_eV": {"HSE06": 0.7, "PBE0": 1.07, "r2SCAN": 0.11, "r2SCAN_in_the_large_cell": 0.09}, "below_conduction_band_in_HSE06_eV": 4.99}, {"transition": "(0/-1)", "above_valence_band_eV": {"HSE06": 4.7, "PBE0": 5.1, "r2SCAN": 3.89, "r2SCAN_in_the_large_cell": 3.93}, "below_conduction_band_in_HSE06_eV": 0.98}, {"transition": "(-1/-2)", "above_valence_band_eV": {"HSE06": 4.99, "PBE0": 5.39, "r2SCAN": 4.33, "r2SCAN_in_the_large_cell": 4.33}, "below_conduction_band_in_HSE06_eV": 0.69}]}, "F_i": {"stable_charges_in_HSE06": [1, 0, -1], "charge_transition_levels": [{"transition": "(+1/0)", "above_valence_band_eV": {"HSE06": 0.52, "PBE0": 0.9, "r2SCAN": -0.06, "r2SCAN_in_the_large_cell": -0.06}, "below_conduction_band_in_HSE06_eV": 5.17}, {"transition": "(0/-1)", "above_valence_band_eV": {"HSE06": 1.28, "PBE0": 1.66, "r2SCAN": 0.61, "r2SCAN_in_the_large_cell": 0.62}, "below_conduction_band_in_HSE06_eV": 4.41}]}}, "states": [{"method": "HSE06", "charge": 2, "stable_for_fermi_levels_eV": [0.0, 0.32], "net_spin_μB": 1, "structure": "One Si lies 0.51 Å from a 7-fold site of Hf, with 6 O at 1.75 to 1.96 Å. One F lies between the sites, with 2 Hf at 2.06 to 2.67 Å and 4 O at 2.10 to 2.63 Å. Those two atoms are 3.08 Å apart. Of the host's other atoms, these have drawn apart: O–Hf from 2.05 to 3.08 Å. Its largest moments, in μB, are 1.11 on O, -0.78 on O and 0.62 on O. With opposed moments it may be a broken-symmetry stand-in, in which case the true spin state and the gaps to other spins may differ.", "energy_eV": {"HSE06": 14283.607}, "of_which_Kumagai_Oba_correction_eV": 0.037, "nearest_atoms": ["Si -0.59 1.42 0.01", "F 0.59 -1.42 -0.01", "O -1.56 2.59 0.89", "O 0.96 2.24 0.00", "O 0.08 0.60 1.45", "O 0.04 0.26 -1.22", "O -1.26 2.27 -1.51", "O -2.00 0.13 0.44", "Hf 2.50 -1.53 -0.77", "O 1.33 -3.38 -0.23", "O 0.75 -2.19 2.50", "Hf -0.92 -1.07 2.16", "O -1.69 -2.54 0.85", "O -1.19 -2.67 -1.75", "O 1.57 -2.10 -2.56", "O 2.97 -0.03 0.61", "O -1.83 -0.20 -2.21"], "next_state_found": {"method": "HSE06", "higher_by_eV": {"HSE06": 0.02}, "net_spin_μB": 3, "structure": "One Si lies 0.51 Å from a 7-fold site of Hf, with 6 O at 1.75 to 1.95 Å. One F lies between the sites, with 2 Hf at 2.06 to 2.62 Å and 4 O at 2.12 to 2.59 Å. Those two atoms are 3.09 Å apart. Of the host's other atoms, these have drawn apart: O–Hf from 2.05 to 3.07 Å. Its largest moments, in μB, are 1.11 on O, 0.79 on O, 0.63 on O and 0.20 on F."}}, {"method": "HSE06", "charge": 1, "stable_for_fermi_levels_eV": null, "net_spin_μB": 0, "structure": "One Si lies 0.55 Å from a 7-fold site of Hf, with 6 O at 1.75 to 1.91 Å. One F lies 0.96 Å from a 3-fold site of O, with 1 O at 1.44 Å and 1 Hf at 2.26 Å. Those two atoms are 2.67 Å apart. Of the host's other atoms, these have drawn apart: O–Hf from 2.05 to 2.84 Å.", "energy_eV": {"HSE06": 14284.095}, "of_which_Kumagai_Oba_correction_eV": -0.06}, {"method": "HSE06", "charge": 0, "stable_for_fermi_levels_eV": [0.32, 1.33], "net_spin_μB": 1, "structure": "One O lies between the sites, with 3 O at 2.07 to 2.59 Å, 3 Hf at 2.17 to 2.25 Å and 1 F at 2.42 Å. One F lies between the sites, with 3 Hf at 2.13 to 2.51 Å, 8 O at 2.37 to 2.75 Å and 1 Si at 2.65 Å. One Si lies on a 7-fold site of Hf, with 4 O at 1.66 to 1.71 Å. A 3-fold site of O is empty, 1.43 Å from the O, 1.22 Å from the F and 2.30 Å from the Si. Its largest moments, in μB, are 0.59 on O and 0.38 on O.", "energy_eV": {"HSE06": 14284.247}, "of_which_Kumagai_Oba_correction_eV": 0, "nearest_atoms": ["O -0.25 0.40 1.63", "F 0.72 -0.98 -0.11", "Si -0.54 0.60 -1.83", "O 0.69 1.48 -1.14", "O 0.39 -0.62 -2.50", "O -1.28 1.75 -2.84", "O -1.68 -0.22 -0.85", "Hf 1.64 0.96 0.66", "Hf -0.99 -1.55 1.03", "O -0.41 -1.10 3.06", "Hf -1.44 0.65 3.52", "O 2.97 -0.46 -0.64", "O 0.56 -2.83 1.47", "O -1.93 -0.61 -3.48", "O 0.68 2.68 1.26", "Hf 2.12 -1.89 -1.98", "O -2.68 -0.48 1.86", "O -1.89 2.35 -0.29", "O -2.24 2.13 2.25", "O 0.21 1.76 3.94", "O 1.01 -3.44 -1.27", "O 2.43 -0.50 1.99"], "next_state_found": {"method": "HSE06", "higher_by_eV": {"HSE06": 0.17}, "net_spin_μB": 1, "structure": "One O lies between the sites, with 3 Hf at 2.13 to 2.41 Å, 5 O at 2.23 to 2.70 Å, 1 F at 2.43 Å and 1 Si at 2.74 Å. One F lies between the sites, with 3 Hf at 2.16 to 2.55 Å and 6 O at 2.39 to 2.67 Å. One Si lies on a 7-fold site of Hf, with 4 O at 1.66 to 1.71 Å. A 3-fold site of O is empty, 1.36 Å from the O, 1.19 Å from the F and 2.32 Å from the Si. Its largest moments, in μB, are 0.76 on O and 0.18 on O."}}, {"method": "HSE06", "charge": -1, "stable_for_fermi_levels_eV": [1.33, 5.24], "net_spin_μB": 0, "structure": "One Si lies 0.91 Å from a 7-fold site of Hf, with 1 F at 1.53 Å, 3 O at 1.60 to 1.62 Å and 1 Hf at 2.80 Å. One F lies 0.62 Å from a 7-fold site of Hf, with 1 Si at 1.53 Å and 7 O at 2.25 to 2.60 Å. Those two atoms are 1.53 Å apart.", "energy_eV": {"HSE06": 14285.576}, "of_which_Kumagai_Oba_correction_eV": 0.232, "nearest_atoms": ["Si 0.72 0.20 0.18", "F -0.72 -0.20 -0.18", "O 1.12 1.40 -0.79", "O 1.72 -1.05 0.19", "O 0.75 0.66 1.73", "O -0.91 -1.80 -1.75", "O -1.43 -1.87 1.28", "O -1.38 1.16 -1.96", "O -1.94 1.27 1.18", "Hf 2.48 -0.57 2.21", "O 3.44 1.03 0.91", "Hf -2.32 -2.65 -0.50"], "next_state_found": {"method": "HSE06", "higher_by_eV": {"HSE06": 0.29}, "net_spin_μB": 0, "structure": "One O lies between the sites, with 3 Hf at 2.01 to 2.31 Å, 3 O at 2.40 to 2.61 Å and 1 F at 2.42 Å. One F lies between the sites, with 3 Hf at 2.15 to 2.38 Å, 7 O at 2.36 to 2.72 Å and 1 Si at 2.67 Å. One Si lies on a 7-fold site of Hf, with 4 O at 1.66 to 1.71 Å. A 3-fold site of O is empty, 1.27 Å from the O, 1.32 Å from the F and 2.33 Å from the Si."}}, {"method": "HSE06", "charge": -2, "stable_for_fermi_levels_eV": null, "net_spin_μB": 1, "structure": "One F lies between the sites, with 3 Hf at 2.10 to 2.51 Å and 6 O at 2.25 to 2.54 Å. One Si lies 0.68 Å from a 7-fold site of Hf, with 3 O at 1.65 to 1.69 Å. Those two atoms are 3.33 Å apart. Its largest moments, in μB, are 0.61 on Si.", "energy_eV": {"HSE06": 14290.986}, "of_which_Kumagai_Oba_correction_eV": 0.608}, {"method": "HSE06", "charge": -3, "stable_for_fermi_levels_eV": [5.24, 5.69], "net_spin_μB": 0, "structure": "One F lies between the sites, with 3 Hf at 2.09 to 2.47 Å and 6 O at 2.24 to 2.58 Å. One Si lies 0.61 Å from a 7-fold site of Hf, with 3 O at 1.74 to 1.83 Å. Those two atoms are 3.18 Å apart.", "energy_eV": {"HSE06": 14296.048}, "of_which_Kumagai_Oba_correction_eV": 1.179, "nearest_atoms": ["F -0.56 1.33 -0.67", "Si 0.56 -1.33 0.67", "O -0.01 -2.81 1.37", "O -1.01 -0.55 0.66", "O 0.30 -1.91 -1.04", "Hf -1.68 1.41 1.09", "O 0.09 0.38 -2.60", "Hf -1.29 -0.68 -1.50", "O 0.50 3.47 -1.26", "Hf 1.50 1.81 -1.95", "O -0.01 2.55 1.44", "O -2.45 2.93 -0.29", "O -2.96 0.37 -0.57", "O 2.42 -2.36 2.51", "O 1.95 0.50 2.30", "O 2.91 -2.41 -0.47", "O 2.42 0.55 -0.64"], "next_state_found": {"method": "HSE06", "higher_by_eV": {"HSE06": 0.05}, "net_spin_μB": 0, "structure": "One Si lies 0.61 Å from a 7-fold site of Hf, with 3 O at 1.75 to 1.83 Å. One F lies between the sites, with 2 Hf at 2.13 to 2.19 Å and 5 O at 2.34 to 2.57 Å. Those two atoms are 2.87 Å apart."}}, {"method": "HSE06", "charge": -4, "stable_for_fermi_levels_eV": null, "net_spin_μB": 1, "structure": "One Si lies 0.60 Å from a 7-fold site of Hf, with 3 O at 1.75 to 1.81 Å. One F lies between the sites, with 2 Hf at 2.14 to 2.22 Å and 5 O at 2.32 to 2.48 Å. Those two atoms are 2.85 Å apart. Its largest moments, in μB, are 0.24 on Hf and 0.15 on Hf.", "energy_eV": {"HSE06": 14302.254}, "of_which_Kumagai_Oba_correction_eV": 1.884}, {"method": "HSE06", "charge": -5, "stable_for_fermi_levels_eV": null, "net_spin_μB": 0, "structure": "One Si lies 0.60 Å from a 7-fold site of Hf, with 3 O at 1.76 to 1.79 Å. One F lies between the sites, with 3 Hf at 2.13 to 2.78 Å and 5 O at 2.33 to 2.54 Å. Those two atoms are 2.84 Å apart.", "energy_eV": {"HSE06": 14308.456}, "of_which_Kumagai_Oba_correction_eV": 2.731}], "search": {"charges_tried": [-5, -4, -3, -2, -1, 0, 1, 2], "r2SCAN_relaxations_in_the_small_cell": 549, "r2SCAN_relaxations_in_the_main_cell": 62, "HSE06_relaxations": 53}, "host_crystal": {"lattice": "relaxed in r²SCAN", "primitive_cell_Å": ["5.1140 0.0000 -0.0063", "0.0000 5.1815 0.0000", "-0.8642 0.0000 5.2243"], "atoms_Å": ["Hf 0.8923 0.2168 1.5230", "Hf 3.3574 4.9648 3.6950", "Hf 3.7896 2.8075 1.0828", "Hf 0.4602 2.3740 4.1351", "O -0.1845 3.8465 2.7241", "O 4.4343 1.3350 2.4938", "O 4.0022 1.2557 5.1060", "O 0.2476 3.9258 0.1120", "O 1.6318 0.8613 3.4243", "O 2.6180 4.3202 1.7937", "O 2.1859 3.4521 4.4058", "O 2.0639 1.7294 0.8121"], "static_permittivity_in_r2SCAN_xx_yy_zz": [19.8, 18.3, 15.0], "supercells": {"small": {"atoms": 96, "nearest_image_Å": 10.6}, "main": {"atoms": 144, "nearest_image_Å": 12.4, "matrix": [[-1, 2, -1], [1, 2, 1], [2, -1, -1]], "k_point": [0.23, -0.23, -0.208]}, "large": {"atoms": 288, "nearest_image_Å": 15.9}}}, "notes_on_the_results": {"notes_with_values_in_HSE06_unless_they_name_another_method": ["Si_Hf–F_i(+2) is metastable: in r²SCAN the same atoms are 2.26 eV lower as another defect, which isn't counted and wasn't itself searched. There: One O lies between the sites, with 1 O at 1.38 Å, 1 Si at 1.79 Å and 1 Hf at 2.79 Å. One Si lies 0.76 Å from a 7-fold site of Hf, with 5 O at 1.67 to 1.81 Å. One F lies on a 3-fold site of O, with 2 Hf at 2.10 to 2.25 Å, 3 O at 2.31 to 2.71 Å and 1 Si at 2.52 Å. Its largest moments, in μB, are 0.44 on O and 0.34 on O.", "Si_Hf–F_i(+2) has another spin within 0.1 eV, so its spin is undecided.", "Si_Hf–F_i(0) has more of the host's atoms off their sites than at -1, so its further carriers may be held by the rearranged host as much as by the defect.", "Si_Hf–F_i(-3) has more electrons than such parts usually hold, near the conduction band, so some may be the host's own.", "In r²SCAN, at some Fermi levels, the atoms of Si_Hf–F_i are lower as another defect of charge +2, which isn't counted. There: One O lies between the sites, with 1 O at 1.38 Å, 1 Si at 1.79 Å and 1 Hf at 2.79 Å. One Si lies 0.76 Å from a 7-fold site of Hf, with 5 O at 1.67 to 1.81 Å. One F lies on a 3-fold site of O, with 2 Hf at 2.10 to 2.25 Å, 3 O at 2.31 to 2.71 Å and 1 Si at 2.52 Å. Its largest moments, in μB, are 0.44 on O and 0.34 on O.", "Si_Hf–F_i(+1) has a state in which atoms of the host have joined or left their sites to take the further holes, which isn't counted. It would lie under the less positive charges for a Fermi level below 1.59 eV.", "Si_Hf–F_i(+2) has a state in which atoms of the host have joined or left their sites to take the further holes, which isn't counted. It would lie under the less positive charges for a Fermi level below 1.22 eV. The state that is given lies 1.79 eV above it.", "Si_Hf(-2) has more electrons than such parts usually hold, near the conduction band, so some may be the host's own.", "F_i(+1) is metastable: in r²SCAN the same atoms are 1.47 eV lower as another defect, which isn't counted and wasn't itself searched. There: One F lies on a 3-fold site of O, with 3 Hf at 2.15 to 2.26 Å and 5 O at 2.34 to 2.71 Å. One O lies 0.82 Å from a 3-fold site of O, with 1 O at 1.47 Å and 3 Hf at 2.15 to 2.41 Å. Those two atoms are 2.34 Å apart.", "F_i(+1) is metastable: in HSE06 the same atoms are 0.35 eV lower as another defect, which isn't counted and wasn't itself searched. There: One O lies between the sites, with 3 O at 2.05 to 2.28 Å, 3 Hf at 2.27 to 2.74 Å and 1 F at 2.35 Å. One F lies on a 3-fold site of O, with 3 Hf at 2.17 to 2.25 Å and 5 O at 2.35 to 2.66 Å. Those two atoms are 2.35 Å apart. Its largest moments, in μB, are 1.19 on O, 0.42 on O, 0.28 on O and 0.12 on O.", "F_i(0) has more of the host's atoms off their sites than at -1, so its further carriers may be held by the rearranged host as much as by the defect.", "In r²SCAN, at some Fermi levels, the atoms of F_i are lower as another defect of charge +2, which isn't counted. There: One O lies between the sites, with 1 O at 1.40 Å and 3 Hf at 2.16 to 2.76 Å. One F lies on a 3-fold site of O, with 3 Hf at 2.16 to 2.29 Å and 6 O at 2.48 to 2.76 Å. Those two atoms are 4.08 Å apart. Its largest moments, in μB, are 0.46 on O, 0.24 on O, 0.13 on O and 0.12 on O.", "In HSE06 the host traps a hole by itself, 0.10 eV from the band's edge, so a further one that a defect holds no more than 0.05 eV deeper isn't counted."]}, "run_times": ["search of many r²SCAN relaxations, four at a time, in the small cell, 11 runs (96 to 97 atoms): 2,207 to 5,756 s each on 16 vCPUs (AMD EPYC, Intel Xeon).", "r²SCAN relaxation, in the main cell, 63 runs: 75 to 677 s each on 8 vCPUs (AMD EPYC, Intel Xeon).", "HSE06 band edges, in the primitive cell (12 atoms): 17 s on 32 vCPUs (AMD EPYC).", "r²SCAN band edges, in the primitive cell, 2 runs (12 atoms): 8 to 42 s each on 32 vCPUs (AMD EPYC).", "HSE06 relaxation, in the main cell, 54 runs: 7 to 34 s each on one H100.", "r²SCAN relaxation, in the large cell: 94 s on 32 vCPUs (AMD EPYC).", "r²SCAN relaxation, in the large cell, 4 runs: 7 to 16 s each on one H100.", "PBE0 relaxation, in the main cell, 5 runs: 7 to 14 s each on one H100.", "PBE0 band edges, in the primitive cell (12 atoms): 15 s on 32 vCPUs (AMD EPYC)."]}